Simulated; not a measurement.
{"formula": "YTiGe3", "space_group": "P6_3/mmc", "property": "optical response and colour of a metal", "method": {"name": "r²SCAN", "program": "dft", "known_error": "In our tests on 21 metals, its reflectance near 633 nm missed the measured one by 4 percentage points in the median, but by 19 to 28 in copper, TiN and AuAl₂, and in an earlier test by 38 in VN."}, "notes": ["The spectrum is that of independent particles, without local fields or spin–orbit coupling. The free electrons' damping isn't calculated, but taken as 0.1 eV. The transitions between bands are smeared by 0.1 eV, and their lifetimes, which would smooth peaks and dips, are left out.", "A reflectance is a flat surface's at normal incidence, and the colour is that of its mirror reflection in daylight. They and ε are means over polarisations. The film is free-standing and has that mean ε, and the sunlight is AM1.5G. The sphere is far smaller than the wavelength, and a value for a range is a mean over photon energy. The dip is the lowest clear local minimum from 390 to 750 nm, and its place is only rough.", "The lowest plasmon is taken as the first energy at which ε₁ rises through zero with an ε₂ under 2, or under 5 if that zero is sharp. The strongest peak of energy loss can lie far higher. Over 8 eV ε₁ often grazes zero, so the plasmon can be many eV wide, and another zero could have counted. Its energy hasn't been tested against measurement."], "values": {"unscreened_plasma_energy_of_free_electrons_eV": 3.06, "polarisation_of_plasmon_and_onset": "none, as they are those of the mean ε", "lowest_plasmon_eV": 16.39, "interband_onset_eV": null, "reflectance_percent": {"450 nm": 54, "550 nm": 50, "633 nm": 49, "650 nm": 50}, "permittivity_at_633_nm": {"ε1": 8.3, "ε2": 20}, "dip_in_reflectance": {"wavelength_nm": 600, "reflectance_percent": 48}, "interband_ε2": {"0.5 eV": 30, "0.75 eV": 30, "1 eV": 26, "1.25 eV": 33, "1.5 eV": 26, "2 eV": 20, "3 eV": 21, "5 eV": 11}, "colour_CIELAB": {"L*": 76, "a*": -1, "b*": -3, "C*": 3}, "sunlight_absorbed_by_an_opaque_piece_percent": 46, "daylight_through_a_10_nm_film_percent": 20, "width_of_hyperbolic_range_eV": 0.0, "absorption_of_a_small_sphere_in_water_um2_per_um3": {"400 to 700 nm": 9.8, "700 to 1350 nm": 4.1}, "mean_interband_ε2_from_800_to_2500_nm": 30}, "structure": {"cell": {"a": 6.188, "c": 5.813}, "sites": [["Y", "2c", "1/3", "2/3", 0.25], ["Ti", "2a", 0, 0, 0], ["Ge", "6h", 0.8017, 0.6034, 0.25]], "relaxed_in": "r²SCAN", "starting_structure": "a calculated one from the Alexandria database"}, "ground_state": {"method": "r²SCAN", "program": "dft", "energy_above_hull_meV_per_atom": 34, "magnetic_order": "none"}, "notes_on_the_results": {"notes": ["The free electrons' plasma energy is 3.06 eV (3.0 across c and 3.1 along c). The mean ε₁ first rises through zero at 0.41 eV, but with an ε₂ of 34 that is too damped to count as a plasmon. The lowest zero that is sharp, or has little loss, is the plasmon at 16.39 eV.", "Up to 8 eV, the mean ε₂ of the transitions between bands has local peaks of 37 at 0.6 eV, 33 at 1.3 eV and 24 at 2.8 eV. It is already over 1 at 0.3 eV, the lowest energy that is looked at, so no onset is given. A clear window, in which it stays under 1 just above the plasmon, is looked for only where the plasmon lies under 5 eV.", "At 633 nm, depending on the polarisation, it reflects 46% across c and 55% along c, a contrast of 9 points.", "The absorption of a small sphere of it in water has no strong, clear peak between 0.5 and 5 eV, but rises to 53 μm² per μm³ by 5 eV. The sphere's plasmon needs ε₁ near −3.5 and a small ε₂.", "From 2.78 eV to 3.30 eV, ε₁ is negative for one polarisation and positive for another, and that is the widest of several such stretches. But to count as hyperbolic it has to be larger in size than ε₂ in both, and no such range is 0.05 eV wide. Within that stretch it comes nearest at 2.90 eV, where ε is 5.3 + 22i across c and −6.1 + 25i along c."]}, "run_times": {"this_property": ["r²SCAN single point with independent-particle optics (10 atoms, 392 k-points, 142 bands, k·p interpolation between the k-points): 81 s on 4 vCPUs (AMD EPYC)."]}}